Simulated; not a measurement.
{"formula": "Sc2W3O12", "space_group": "Pbcn", "property": "electric field gradients and quadrupole couplings", "method": {"name": "r²SCAN", "program": "dft", "known_error": "In our tests on 74 crystals, 83 quadrupole couplings of various elements lay typically 10% from the measured ones, and within 25% four times in five, though small ones can be far off."}, "notes": ["The gradients are for atoms at rest. Vzz is the tensor's principal value of largest size. A coupling is the size of eQVzz/h, for the isotope's tabulated quadrupole moment Q (Stone, IAEA, INDC(NDS)-0833, 2021). A site's number counts its element's sites in the structure's order.", "Spin–orbit coupling is left out, which can move the gradients at and beside W. In our tests it moved some heavy elements' by next to nothing, and Bi's in Bi₂Se₃ by over half.", "We haven't compared a gradient at W1 and W2 with measurement, so the known error doesn't cover it.", "The remaining notes are on the crystal's structure and ground state.", "In a wide-gap oxide of Ti, V, Nb, Ta, Mo or W, the gap in r²SCAN is typically 0 to 15% below the measured edge of absorption, by our tests."], "values": {"sites": {"Sc": {"Vzz_1e21_V_per_m2": 0.46, "asymmetry": 0.29, "Vzz_axis": "at 51° to its shortest bond (to O)", "isotope": "45Sc", "quadrupole_coupling_size_MHz": 2.45, "highest_NQR_line_MHz": 0.52}, "W1": {"Vzz_1e21_V_per_m2": 2.81, "asymmetry": 0.21}, "W2": {"Vzz_1e21_V_per_m2": 3.03, "asymmetry": 0.7}, "O1": {"Vzz_1e21_V_per_m2": 2.43, "asymmetry": 0.09, "isotope": "17O", "quadrupole_coupling_size_MHz": 1.5, "highest_NQR_line_MHz": 0.45}, "O2": {"Vzz_1e21_V_per_m2": 2.52, "asymmetry": 0.07, "isotope": "17O", "quadrupole_coupling_size_MHz": 1.56, "highest_NQR_line_MHz": 0.468}, "O3": {"Vzz_1e21_V_per_m2": 2.26, "asymmetry": 0.07, "isotope": "17O", "quadrupole_coupling_size_MHz": 1.4, "highest_NQR_line_MHz": 0.419}, "O4": {"Vzz_1e21_V_per_m2": 2.39, "asymmetry": 0.04, "isotope": "17O", "quadrupole_coupling_size_MHz": 1.48, "highest_NQR_line_MHz": 0.444}, "O5": {"Vzz_1e21_V_per_m2": 2.22, "asymmetry": 0.17, "isotope": "17O", "quadrupole_coupling_size_MHz": 1.38, "highest_NQR_line_MHz": 0.41}, "O6": {"Vzz_1e21_V_per_m2": 2.43, "asymmetry": 0.09, "isotope": "17O", "quadrupole_coupling_size_MHz": 1.5, "highest_NQR_line_MHz": 0.45}}}, "structure": {"cell": {"a": 13.365, "b": 9.621, "c": 9.718}, "sites": [["Sc", "8d", 0.119, 0.2493, 0.0342], ["W", "4c", 0, 0.9755, 0.25], ["W", "8d", 0.1444, 0.3959, 0.3809], ["O", "8d", 0.0275, 0.3216, 0.4247], ["O", "8d", 0.0604, 0.1301, 0.8742], ["O", "8d", 0.0904, 0.0828, 0.1689], ["O", "8d", 0.1397, 0.4219, 0.9081], ["O", "8d", 0.1692, 0.3634, 0.2044], ["O", "8d", 0.2392, 0.3212, 0.4853]], "relaxed_in": "r²SCAN", "starting_structure": "a measured one from the Crystallography Open Database"}, "ground_state": {"method": "r²SCAN", "program": "dft", "energy_above_hull_meV_per_atom": 0, "magnetic_order": "none"}, "run_times": {"this_property": ["r²SCAN single point with electric field gradients (68 atoms, 36 k-points): 38 s on 16 vCPUs (AMD EPYC)."]}}